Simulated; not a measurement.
{"formula": "ZnMoF5", "space_group": "C2/c", "property": "electric field gradients and quadrupole couplings", "method": {"name": "r²SCAN+U (U = 2.7 eV on Mo)", "program": "dft", "known_error": "In our tests on 74 crystals, none a known magnet or with a U, 83 quadrupole couplings lay typically 10% from the measured ones, but small ones can be far off, and in four salts with nearly degenerate d orbitals Fe's Mössbauer splittings were mostly 1.6 to 3 times too large."}, "notes": ["The gradients are for atoms at rest. Vzz is the tensor's principal value of largest size. A coupling is the size of eQVzz/h, for the isotope's tabulated quadrupole moment Q (Stone, IAEA, INDC(NDS)-0833, 2021). A site's number counts its element's sites in the structure's order.", "The gradients are those of the magnetic state, whose order, uneven filling of the orbitals or slight distortion can give a site a gradient or an asymmetry that the structure's symmetry forbids. Where it makes a site's atoms differ, the largest is given. An NQR line leaves out the hyperfine field of that order, which would split it.", "The remaining notes are on the crystal's structure and ground state.", "The gap in r²SCAN+U may be too narrow, but a U on Mo or W can also open a gap in a crystal that is really a metal.", "r²SCAN+U can choose the wrong magnetic order, or give one to a crystal that really has none."], "caution": "Some of these results are doubtful; see the notes after them.", "values": {"sites": {"Zn": {"Vzz_1e21_V_per_m2": -6.63, "asymmetry": 0.11, "Vzz_axis": "towards a neighbouring F", "isotope": "67Zn", "quadrupole_coupling_size_MHz": 19.5, "highest_NQR_line_MHz": 5.85}, "Mo": {"Vzz_1e21_V_per_m2": 6.26, "asymmetry": 0.33, "isotope": "95Mo", "quadrupole_coupling_size_MHz": 3.33, "highest_NQR_line_MHz": 0.978}, "F1": {"Vzz_1e21_V_per_m2": -9.24, "asymmetry": 0.82}, "F2": {"Vzz_1e21_V_per_m2": 9.97, "asymmetry": 0.52}, "F3": {"Vzz_1e21_V_per_m2": 13.4, "asymmetry": 0.04}}}, "structure": {"cell": {"a": 8.568, "b": 6.447, "c": 7.668, "beta": 115.16}, "sites": [["Zn", "4e", 0, 0.5156, 0.25], ["Mo", "4a", 0, 0, 0], ["F", "4e", 0, 0.8724, 0.25], ["F", "8f", 0.0311, 0.308, 0.455], ["F", "8f", 0.2424, 0.4383, 0.8503]], "relaxed_in": "r²SCAN+U (U = 2.7 eV on Mo)", "starting_structure": "a calculated one from the Alexandria database"}, "ground_state": {"method": "r²SCAN+U", "program": "dft", "energy_above_hull_meV_per_atom": 64, "magnetic_order": "antiferromagnetic", "kind_of_order_is_decided_in_this_method": false}, "notes_on_the_results": {"notes": ["Where the asymmetry is near 1, Vzz's sign and axis say little.", "The remaining notes are on the crystal's structure and ground state.", "The crystal's relaxation moved far from the starting structure.", "The magnetic order is undecided, since the lowest states are too close to rank with confidence.", "The gap depends on the order: in r²SCAN+U and on the same k-points, another state, with a net moment of 3.0 μB per formula unit, has a gap that is 0.32 eV narrower."]}, "run_times": {"this_property": ["r²SCAN+U single point with electric field gradients (14 atoms, 245 k-points, spin-polarised): 28 s on 16 vCPUs (AMD EPYC)."]}}